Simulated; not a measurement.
{"series": "Knocking an atom off a bare surface, along the normal (class: group IV)", "what_changes": "the material, its face and the atom", "about": "These values are gathered from the members' own records, and the series may have further members that aren't given here. A pair of members is compared in the methods that have both. The methods disagree on it if two put it in opposite orders, each by more than any stated margin, and it's otherwise too close to tell if one is within that margin. Signs are counted likewise. A percentage is null where the mean size is within the margin. Agreement between methods doesn't show that they're right.", "quantities": [{"quantity": "the least kick that takes it off, in eV", "methods_and_checks": [{"for": ["bare 4H-SiC(11-20): C from atom 104, with 3 bonds to Si", "bare 4H-SiC(11-20): Si from atom 96, with 3 bonds to C", "bare Si₀.₅Ge₀.₅(100), with buckled dimers (p(2×2)): Ge from atom 51, with 3 bonds to Ge and Si", "bare Si₀.₅Ge₀.₅(100), with buckled dimers (p(2×2)): Si from atom 52, with 3 bonds to Ge"], "about": "Molecular dynamics in r²SCAN in VASP, on few k-points, with each threshold found to within 3%. Where surfaces are compared, each has one site, chosen for its few bonds to the host, and beside a foreign atom if any is. It needn't be the easiest site. A group's atoms all get the same velocity, and the threshold for a recoil of just one of them could be quite different. A sample was searched again in other functionals. Three thresholds in r²SCAN were checked against electron-beam damage. A threshold's largest part is the energy to free an atom, which was checked by 24 elements' cohesive energies, without zero-point or spin–orbit terms. In r²SCAN those are a mean of 0.36 eV (6%) off, and the differences between elements 0.51 eV (25%), of which 94% have the right sign. The three thresholds meet the marks that were set beforehand, and those differences miss theirs, of 20%. Neither check has a surface of this sort, so it's unchecked."}, {"for": ["bare Ge(100), with buckled dimers (p(2×2)): Ge from atom 49, with 3 bonds to Ge", "bare Ge(111), with adatoms and rest atoms (2×2): Ge from atom 62, with 3 bonds to Ge", "bare Si(100), with buckled dimers (p(2×2)): Si from atom 49, with 3 bonds to Si", "bare Si(111), with adatoms and rest atoms (2×2): Si from atom 61, with 3 bonds to Si", "bare diamond(100), with symmetric dimers (2×1): C from atom 112, with 3 bonds to C"], "about": "Molecular dynamics in r²SCAN in VASP, on few k-points, with each threshold found to within 3%. Where surfaces are compared, each has one site, chosen for its few bonds to the host, and beside a foreign atom if any is. It needn't be the easiest site. A group's atoms all get the same velocity, and the threshold for a recoil of just one of them could be quite different. A sample was searched again in other functionals. Three thresholds in r²SCAN were checked against electron-beam damage. A threshold's largest part is the energy to free an atom, which was checked by 24 elements' cohesive energies, without zero-point or spin–orbit terms. In r²SCAN those are a mean of 0.36 eV (6%) off, and the differences between elements 0.51 eV (25%), of which 94% have the right sign. The three thresholds meet the marks that were set beforehand, but those differences miss theirs, of 20%, so a comparison between elemental solids is rough."}], "members": [{"member": "bare 4H-SiC(11-20): C from atom 104, with 3 bonds to Si", "r²SCAN": 10.7}, {"member": "bare 4H-SiC(11-20): Si from atom 96, with 3 bonds to C", "r²SCAN": 13.4}, {"member": "bare Ge(100), with buckled dimers (p(2×2)): Ge from atom 49, with 3 bonds to Ge", "note": "After a weaker kick it comes back while moving fast sideways, and might then bounce off.", "r²SCAN": 6.54}, {"member": "bare Ge(111), with adatoms and rest atoms (2×2): Ge from atom 62, with 3 bonds to Ge", "r²SCAN": 5.92}, {"member": "bare Si(100), with buckled dimers (p(2×2)): Si from atom 49, with 3 bonds to Si", "note": "After a weaker kick it comes back while moving fast sideways, and might then bounce off.", "r²SCAN": 8.03}, {"member": "bare Si(111), with adatoms and rest atoms (2×2): Si from atom 61, with 3 bonds to Si", "r²SCAN": 7.44}, {"member": "bare Si₀.₅Ge₀.₅(100), with buckled dimers (p(2×2)): Ge from atom 51, with 3 bonds to Ge and Si", "note": "After a weaker kick it comes back while moving fast sideways, and might then bounce off.", "r²SCAN": 7.32}, {"member": "bare Si₀.₅Ge₀.₅(100), with buckled dimers (p(2×2)): Si from atom 52, with 3 bonds to Ge", "r²SCAN": 6.22}, {"member": "bare diamond(100), with symmetric dimers (2×1): C from atom 112, with 3 bonds to C", "note": "Its own record lists doubts.", "r²SCAN": 12.7}]}, {"quantity": "the frozen removal energy, in eV", "methods_and_checks": ["In VASP, on few k-points. The energy to take the kicked atoms far away with every atom frozen, theirs and the slab's, as single points on the r²SCAN structure. The slab and the free atoms are each neutral, and each the lowest that a few starting spins led to. The other methods start from r²SCAN's electronic states, and only rVV10 has long-range dispersion. Nothing relaxes, so it's more than a desorption energy. It can't be measured."], "members": [{"member": "bare 4H-SiC(11-20): C from atom 104, with 3 bonds to Si", "r²SCAN": 9.2, "r²SCAN+rVV10": 9.29, "PBEsol": 9.59, "RPBE": 8.66, "HSE06": 9.36}, {"member": "bare 4H-SiC(11-20): Si from atom 96, with 3 bonds to C", "r²SCAN": 10.95, "r²SCAN+rVV10": 11.14, "PBEsol": 11.55, "RPBE": 10.21, "HSE06": 11.39}, {"member": "bare Ge(100), with buckled dimers (p(2×2)): Ge from atom 49, with 3 bonds to Ge", "r²SCAN": 5.15, "r²SCAN+rVV10": 5.29, "PBEsol": 5.23, "RPBE": 4.39, "HSE06": 5.24}, {"member": "bare Ge(111), with adatoms and rest atoms (2×2): Ge from atom 62, with 3 bonds to Ge", "r²SCAN": 5.35, "r²SCAN+rVV10": 5.51, "PBEsol": 5.34, "RPBE": 4.43, "HSE06": 5.46}, {"member": "bare Si(100), with buckled dimers (p(2×2)): Si from atom 49, with 3 bonds to Si", "r²SCAN": 6.34, "r²SCAN+rVV10": 6.47, "PBEsol": 6.44, "RPBE": 5.76, "HSE06": 6.47}, {"member": "bare Si(111), with adatoms and rest atoms (2×2): Si from atom 61, with 3 bonds to Si", "r²SCAN": 6.54, "r²SCAN+rVV10": 6.69, "PBEsol": 6.74, "RPBE": 5.97, "HSE06": 6.58}, {"member": "bare Si₀.₅Ge₀.₅(100), with buckled dimers (p(2×2)): Ge from atom 51, with 3 bonds to Ge and Si", "r²SCAN": 5.47, "r²SCAN+rVV10": 5.62, "PBEsol": 5.57, "RPBE": 4.74, "HSE06": 5.56}, {"member": "bare Si₀.₅Ge₀.₅(100), with buckled dimers (p(2×2)): Si from atom 52, with 3 bonds to Ge", "r²SCAN": 5.94, "r²SCAN+rVV10": 6.1, "PBEsol": 6.21, "RPBE": 5.18, "HSE06": 6.0}, {"member": "bare diamond(100), with symmetric dimers (2×1): C from atom 112, with 3 bonds to C", "note": "Its own record lists doubts.", "r²SCAN": 11.05, "r²SCAN+rVV10": 11.18, "PBEsol": 12.33, "RPBE": 10.99, "HSE06": 11.77}], "agreement": {"margin": 0.1, "all methods": {"on_each_member's_sign": {"agree": 9, "disagree": 0}, "on_each_pair's_order": {"agree": 33, "disagree": 0, "too_close_to_tell": 3}}, "r²SCAN+rVV10 against r²SCAN": {"on_each_member's_sign": {"agree": 9, "disagree": 0}, "on_each_pair's_order": {"agree": 35, "disagree": 0, "too_close_to_tell": 1}, "mean_difference": 0.144, "mean_absolute_difference_as_percent_of_the_mean_size": 2.0, "mean_absolute_difference_in_changes_between_members_as_percent_of_their_mean_size": 1.2}, "PBEsol against r²SCAN": {"on_each_member's_sign": {"agree": 9, "disagree": 0}, "on_each_pair's_order": {"agree": 35, "disagree": 0, "too_close_to_tell": 1}, "mean_difference": 0.334, "mean_absolute_difference_as_percent_of_the_mean_size": 4.6, "mean_absolute_difference_in_changes_between_members_as_percent_of_their_mean_size": 15.4}, "RPBE against r²SCAN": {"on_each_member's_sign": {"agree": 9, "disagree": 0}, "on_each_pair's_order": {"agree": 34, "disagree": 0, "too_close_to_tell": 2}, "mean_difference": -0.629, "mean_absolute_difference_as_percent_of_the_mean_size": 8.6, "mean_absolute_difference_in_changes_between_members_as_percent_of_their_mean_size": 9.6}, "HSE06 against r²SCAN": {"on_each_member's_sign": {"agree": 9, "disagree": 0}, "on_each_pair's_order": {"agree": 34, "disagree": 0, "too_close_to_tell": 2}, "mean_difference": 0.204, "mean_absolute_difference_as_percent_of_the_mean_size": 2.8, "mean_absolute_difference_in_changes_between_members_as_percent_of_their_mean_size": 8.3}}}]}